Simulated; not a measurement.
{"formula": "Tl2TiI5Br", "space_group": "I4mm", "property": "relaxed structure and formation energy", "method": {"name": "r²SCAN+rVV10", "program": "our DFT code"}, "notes": ["A learned potential took the relaxation's first steps, and DFT finished it. No distortion of lower symmetry was looked for, except any that an order of spins or orbitals brings, so the crystal may be unstable against one.", "The values with spin–orbit coupling rest on a further run, with no atom moved. All the others leave it out. In our tests on six compounds, our DFT code and VASP differed by 0.01 eV per atom on average in the coupling's effect on the formation energy.", "The hull is built from a list of measured and predicted phases of these elements, in the same method. Most of those were relaxed by a learned potential and then loosely by DFT, which in a few left the potential's cell as it was.", "In our tests the cohesive energies of 22 transition metals missed by 0.4 eV per atom on average, and a compound carries its elements' errors in proportion.", "Without spin–orbit coupling, which lowers free atoms of Tl, Pb, Bi and Po, the cohesive energy is too high.", "A label such as I1 counts that element's sites, in the structure's order.", "Our list of phases has no other structure of this formula, so none was compared.", "With spin–orbit coupling a gap in r²SCAN+rVV10 is usually too narrow, so it needn't be nearer the real one than the gap without."], "caution": "Some of these results are doubtful; see the notes after them.", "values": {"formation_energy_eV_per_atom": -0.844, "energy_above_hull_meV_per_atom": 33, "cohesive_energy_eV_per_atom": 2.89, "band_gap_eV": 0.72, "gap_is_direct": false, "least_direct_gap_eV": 0.79, "density_g_per_cm3": 5.94, "volume_Å3_per_atom": 36.38, "magnetic_order": "none", "formation_energy_with_spin_orbit_eV_per_atom": -0.794, "band_gap_with_spin_orbit_eV": 0.62, "least_direct_gap_with_spin_orbit_eV": 0.62, "dimensions_of_bonding": 3, "is_polar": true, "nearest_neighbours_Å": {"Ti–Br": 2.45, "Ti–I": 2.7, "Tl–I": 3.71}, "neighbours": {"Tl": "10 I (4 at 3.71, 4 at 3.93 and 2 at 3.98 Å)", "Ti": "1 Br at 2.45 Å and 5 I (1 at 2.70 and 4 at 2.76 Å) [TiBrI₅ octahedron]", "I1": "1 Ti at 2.70 Å and 4 Tl at 3.98 Å", "I2": "1 Ti at 2.76 Å and 4 Tl (2 at 3.71 and 2 at 3.93 Å)", "Br": "1 Ti at 2.45 Å"}, "shortest_distances_of_other_pairs_Å": {"Tl–Br": 3.98}, "lowest_mixture_of_other_formulas": [{"formula": "Tl2TiI6", "space_group": "P2_1/c", "share_of_atoms": 0.833, "formation_energy_eV_per_atom": -0.81, "structure_is_from": "Alexandria"}, {"formula": "Tl2TiBr6", "space_group": "P2_1/c", "share_of_atoms": 0.167, "formation_energy_eV_per_atom": -1.214, "structure_is_from": "Alexandria"}], "energy_above_that_mixture_meV_per_atom": 33}, "structure": {"cell": {"a": 7.966, "c": 10.319}, "sites": [["Tl", "4b", 0, 0.5, 0], ["Ti", "2a", 0, 0, 0.2726], ["I", "2a", 0, 0, 1.0113], ["I", "8c", 0.2448, 0.2448, 0.2658], ["Br", "2a", 0, 0, 0.5098]], "relaxed_in": "r²SCAN+rVV10", "before_relaxation": {"source": "a calculated one from the Alexandria database", "space_group": "I4mm", "cell": {"a": 8.105, "c": 11.373}, "sites": [["Tl", "4b", 0, 0.5, 0], ["Ti", "2a", 0, 0, 0.1837], ["I", "2a", 0, 0, 0.9427], ["I", "8c", 0.2435, 0.2435, 0.1796], ["Br", "2a", 0, 0, 0.4003]]}}, "notes_on_the_results": {"notes": ["The crystal's relaxation moved far from the starting structure.", "Through its 10 I, Tl shares faces with 6 Tl and 2 Ti, edges with 2 Ti, and corners with 10 Tl. Through its 5 I and 1 Br, Ti shares faces with 4 Tl, and edges with 4 Tl.", "The crystal's strongest bonds, judged by their lengths, formed layers before its relaxation, and now form a three-dimensional network. A bond that joins them, Tl–I, has shortened from 4.64 to 3.71 Å.", "The formation energy is relative to hcp Tl, ω-Ti (lower in r²SCAN+rVV10 than its usual form), solid I₂ and solid Br₂.", "No moments survive from a start with parallel spins.", "The band gap is indirect, from the zone-boundary point k = (0.5, 0.5, 0) to Γ. The least direct gap lies at Γ. Here k is in the reciprocal axes of the conventional cell.", "Spin–orbit coupling changes the gap by at most a third, and on average narrows the direct gaps by under a third of the least one, so the bands are taken not to be inverted by it.", "At its size, the gap in r²SCAN+rVV10 is typically 20 to 40% too narrow, by our tests, and can be under half the real one."], "on_the_method": {"known_error": "On compounds with a large volume per atom in our tests, it missed measured formation enthalpies by 0.06 eV per atom and volumes by 1.7% on average. Its competing phases and elements may have used any of our builds. Put on one zero, their energies agreed within 0.13 meV per atom in nine of ten, but about one magnetic run in fifty ended in another state."}}, "run_times": {"relaxation_and_ground_state": ["The learned potential PET-MAD, first guess at the structure, which DFT may not use (9 atoms): 14 s on 4 vCPUs (AMD EPYC).", "Our DFT code, r²SCAN+rVV10 single point, 3 runs (9 atoms): from 16 s (3×3×3 k-mesh, spin-polarised) to 19 s (128 k-points) on 4 vCPUs (Intel Xeon), summing to 53 s.", "Our DFT code, r²SCAN+rVV10 relaxation, 2 runs (9 atoms): 10 s (5×5×5 k-mesh, 2 steps) and 23 s (75 k-points, 10 steps) on 16 vCPUs (Intel Xeon).", "Our DFT code, r²SCAN+rVV10 single point with band energies (9 atoms, 75 k-points, bands at 60 k-points): 17 s on 16 vCPUs (Intel Xeon).", "Our DFT code, r²SCAN+rVV10 single point with band energies (9 atoms, 75 k-points, bands at 14 k-points): 35 s on 4 vCPUs (Intel Xeon).", "Our DFT code, r²SCAN+rVV10+SOC single point with band energies, 2 runs (9 atoms, 75 k-points): 11 s (with a search for the band edges over many further k-points) and 16 s (bands at 9 k-points) on 16 vCPUs.", "Together these used 27 vCPU-minutes."]}}